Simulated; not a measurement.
{"formula": "YVB4", "space_group": "P6/mmm", "property": "Bader charges", "method": {"name": "r²SCAN, with Bader's analysis of the density", "program": "our DFT code", "known_error": "In our tests on over 100 crystals, our DFT code's and VASP's mean charges of an element differed by 0.01 e in the median, and by about 0.3 e at most, in perchlorates, where our DFT code's match a calculation with all the electrons."}, "notes": ["A Bader charge is not an oxidation state: in a salt it's usually smaller, and in an alloy it also counts how the atoms share the space.", "Our own script averages the atoms' charges, and gives any maximum of the density on a bond between two like atoms of a non-metal or metalloid to those atoms.", "Electrons between the atoms, as in an electride, count as an atom's unless the density has a maximum there."], "caution": "The crystal's structure or ground state is in some doubt; see the notes after the results.", "values": {"mean_charges_e": {"Y": 1.4, "V": 1.39, "B": -0.7}, "mean_basin_volumes_Å3": {"Y": 13.2, "V": 8.3, "B": 9.1}}, "structure": {"cell": {"a": 3.086, "c": 7.023}, "sites": [["Y", "1a", 0, 0, 0], ["V", "1b", 0, 0, 0.5], ["B", "4h", "1/3", "2/3", 0.2859]], "relaxed_in": "r²SCAN", "starting_structure": "a calculated one from the Open Quantum Materials Database"}, "ground_state": {"method": "r²SCAN", "program": "our DFT code", "energy_above_hull_meV_per_atom": 58, "magnetic_order": "none"}, "notes_on_the_results": {"notes": ["The remaining notes are on the crystal's structure and ground state.", "The crystal lies 58 meV per atom above another structure of this formula, one from the Materials Project in space group Pbam."]}, "run_times": {"this_property": ["Our DFT code, r²SCAN single point with Bader charges (6 atoms, 1,792 k-points): 9 s on 4 vCPUs (AMD EPYC)."]}}